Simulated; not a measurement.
{"formula": "Mg5PdAg2", "space_group": "Pbam", "property": "plasma frequency and Fermi velocity", "method": {"name": "r²SCAN", "program": "The DFT code and BoltzTraP2 26.3.1", "known_error": "In our tests on 28 metals, its plasma frequencies missed the measured ones by 13% in the median and were mostly too high, most of all in the magnets Fe and FeSn, at 1.7 and 2.6 times the measured."}, "notes": ["BoltzTraP2 interpolated the bands from 2160 irreducible k-points. The sums over the Fermi surface are at 300 K, without spin–orbit coupling. The plasma frequency is Drude's, unscreened. All electrons are taken to have one mean free path λ, which isn't calculated. Correlations that make electrons heavier are left out."], "values": {"plasma_frequency_eV": 6.78, "rms_fermi_velocity_1e5_m_per_s": 10.2, "resistivity_times_mean_free_path_1e-16_ohm_m2": 11.4, "lowest_plasma_frequency_eV": 6.6, "highest_plasma_frequency_eV": 6.96, "resistivity_times_mean_free_path_along_best_axis_1e-16_ohm_m2": 11.2, "resistivity_times_mean_free_path_along_worst_axis_1e-16_ohm_m2": 11.6}, "structure": {"cell": {"a": 5.762, "b": 11.205, "c": 4.547}, "sites": [["Mg", "2a", 0, 0, 0], ["Mg", "4g", 0.1151, 0.2679, 0], ["Mg", "4h", 0.1652, 0.6082, 0.5], ["Pd", "2c", 0, 0.5, 0], ["Ag", "4h", 0.1574, 0.8683, 0.5]], "relaxed_in": "r²SCAN", "starting_structure": "a calculated one from the Alexandria database"}, "ground_state": {"method": "r²SCAN", "program": "dft", "energy_above_hull_meV_per_atom": 26, "magnetic_order": "none"}, "notes_on_the_results": {"notes": ["The plasma frequency is 6.96 eV along c, 6.78 along b and 6.60 along a, with a root mean square of 6.78. On their own k-mesh, these sums have 0.31 states per eV and atom at the Fermi level.", "The resistivity times λ is 11.2 × 10⁻¹⁶ Ω m² along c, 11.5 along b and 11.6 along a, with a harmonic mean of 11.4."]}, "run_times": {"this_property": ["r²SCAN single point with band energies, 11 runs (16 atoms, 168 k-points): from 13 s (bands at 56 k-points) to 61 s (bands at 847 k-points) on 16 vCPUs (AMD EPYC), summing to 6.0 min.", "BoltzTraP2, band interpolation and Boltzmann transport, 5 runs (16 atoms, 8 bands): from 12 s (56 irreducible k-points) to 34 s (2,160 irreducible k-points) on 4 vCPUs (AMD EPYC), summing to 88 s.", "Together these used 1.7 vCPU-hours."]}}